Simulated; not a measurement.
{"what": "The least recoil energy that knocks H off a surface, as in sputtering and in the ion step of plasma atomic layer etching", "surface": "Si(111), with one H on each top Si atom, then modified (added HCl: 1 in the cell, or 0.9 per nm²)", "kick": "It's given to the H atom, along the outward normal.", "series": "Other records change the material, its ending, the modifier, its coverage, the kicked atoms or the angle.", "method": "Born–Oppenheimer molecular dynamics in plane-wave PAW DFT, with r²SCAN in VASP, a cutoff of 400 eV and no dipole correction. It has a shifted 2×2 mesh, Gaussian smearing of 0.08 eV, whose free energy it follows, and the PAW files Cl, H and Si.", "search": "The kicked atoms are given one common velocity, and the rest start still, at 0 K. Velocity Verlet moves them on VASP's forces, with no thermostat and a time step that keeps each move under about 0.1 Å. As bonds stretch, the electrons are solved again from spin-polarised starts, and a lower state is taken. A trial near the threshold then goes back to about where that state became the lower. The energy that it still gains is added to the outward motion of the kicked atoms and their ligands. A trial ends once the leading atom has turned back, or has come clear, with whatever it carries, by 2.5 Å more than the covalent radii's sum and at least 4 Å, or by 0.8 Å less once it's over the whole slab and pulled by under 0.2 eV/Å. One that does neither in 1.6 ps or 700 steps, or that nears the slab's next image, counts as not leaving. One that is clear counts as leaving if it has energy to spare. That is its kinetic energy along the normal, less the binding that remains and the numerical drift of the total energy, of which a hot molecule, or one with atoms that weren't kicked, is charged only its rise's share. The binding comes from the slab and the fragment calculated apart, each neutral and as it stands. Kicks are tried until one that takes it off and one that doesn't lie within 6%. That assumes that a stronger kick never does less, which can fail where the atom runs into others or can take them with it. Where that seemed likely, a weaker kick was tried too.", "limits": "This is one site and one direction, and counts only the first flight. What leaves is taken to be neutral, and the electrons stay in their lowest state that was found. Their total spin is free to change, which a real flight may be too quick for, and would then cost more. There are no vibrations, which would spread the threshold, and no spin–orbit coupling, which would lower it for a heavy open-shell atom. It isn't the ion energy at which sputtering begins, since an ion passes on only part of its energy, and that has to be turned outwards.", "check_against_measurements": "Three thresholds in r²SCAN were checked against electron-beam damage. A threshold's largest part is the energy to free an atom, which was checked by 24 elements' cohesive energies, without zero-point or spin–orbit terms. In r²SCAN those are a mean of 0.36 eV (6%) off, and the differences between elements 0.51 eV (25%), of which 94% have the right sign. The three thresholds meet the marks that were set beforehand, but those differences miss theirs, of 20%, so a comparison between elemental solids is rough. Its bonds to other elements weren't checked.", "slab": "ClH₁₉Si₅₄, over 115 Å². The slab was cut from the bulk crystal, with 3 bilayers and an H-capped back. The lowest bilayer and its H are held. The modified layer is the lowest, in r²SCAN+rVV10 in our DFT code, of those that learned potentials proposed after 3,939 trial structures. A plasma leaves a layer that is less ordered, and often thicker. Its lattice is r²SCAN+rVV10's, from our DFT code. Its free atoms were relaxed in r²SCAN in VASP, to a largest force of 0.02 eV/Å.", "threshold_in_r²SCAN": {"eV": 3.5, "between_eV": [3.406, 3.593], "found": "as the middle of those two kicks, to within 2.7%", "the_H_leaves_just_above_it_as": "H", "ratio_to_the_frozen_removal_energy": 1.01}, "the_kicked_atoms": {"about": "In r²SCAN, before the kick. Bonds are judged by distance, up to 1.25 times the covalent radii's sum, but none is counted between a compound's cations, and only one for an H on a non-metal. Bader's charges scatter by about 0.1 e between like atoms, and divide a bond between the host's own atoms unreliably.", "kicked_mass_Da": 1.0, "depth_of_the_H_under_the_highest_atom_Å": 0.0, "bonds_to_the_rest_Å": {"H–Si": [1.5]}, "Bader_charges_e": {"the_kicked_H": -0.61, "mean_of_the_atoms_that_hold_it": {"Si": 0.62}}, "the_slab's_gap_on_these_k_points_eV": 1.52}, "frozen_removal_energy": {"about": "The energy to take the kicked atoms far away with every atom frozen, theirs and the slab's, as single points on the r²SCAN structure. The slab and the free atoms are each neutral, and each the lowest that a few starting spins led to. The other methods start from r²SCAN's electronic states, and only rVV10 has long-range dispersion. Nothing relaxes, so it's more than a desorption energy.", "eV": {"r²SCAN": 3.46, "r²SCAN+rVV10": 3.47, "PBEsol": 3.47, "RPBE": 3.31, "HSE06": 3.45}, "the_methods": "agree that it costs energy", "spread_eV": 0.17, "spread_%_of_r²SCAN's": 4.9, "moments_in_r²SCAN_μB": {"free H": 1, "the slab that is left": 1.0}}, "trials_in_r²SCAN": [{"kick_eV": 3.406, "outcome": "the H turned back", "after_fs": 43, "steps_calculated": 34, "highest_rise_Å": 2.2, "gained_by_changes_of_spin_state_eV": 0.01, "drift_of_the_total_energy_%_of_the_kick": 0.3}, {"kick_eV": 3.593, "outcome": "H leaves", "after_fs": 19, "steps_calculated": 26, "highest_rise_Å": 2.27, "kinetic_energy_along_the_normal_eV": 0.18, "binding_that_remains_eV": 0.09, "spare_eV": 0.08, "gained_by_changes_of_spin_state_eV": 0.01, "drift_of_the_total_energy_%_of_the_kick": 0.4}, {"kick_eV": 5.137, "outcome": "H leaves", "after_fs": 10, "steps_calculated": 25, "highest_rise_Å": 2.23, "kinetic_energy_along_the_normal_eV": 1.76, "binding_that_remains_eV": 0.09, "spare_eV": 1.66, "gained_by_changes_of_spin_state_eV": 0.02, "drift_of_the_total_energy_%_of_the_kick": 0.3}], "the_slowest_flight_that_left": {"about": "In r²SCAN, after the kick of 3.593 eV. The rise, the kinetic energy and the pull are along the normal, for the centre of mass of the kicked atoms with any ligands that hung on them, less any that have broken away. Their moment is that within the PAW spheres, which hold only part of it.", "columns": ["fs", "rise_Å", "kinetic_energy_eV", "the_cell's_potential_energy_eV", "pull_back_eV_per_Å", "moment_μB"], "rows": [[2.18, 0.53, 2.47, 1.14, 2.92, 0.0], [5.1, 1.05, 1.07, 2.52, 2.31, 0.0], [9.62, 1.57, 0.47, 3.11, 0.71, 0.33], [15.06, 2.01, 0.25, 3.32, 0.32, 0.36]], "hardest_pull_eV_per_Å": 2.92, "at_a_rise_of_Å": 0.53, "as_H_comes_clear": {"angle_from_the_normal_deg": 0, "kinetic_energy_of_its_sideways_motion_eV": 0.0, "kinetic_energy_of_the_slab_eV": 0.03, "largest_move_of_an_atom_of_the_slab_Å": 0.06}}, "least_energy_of_a_particle_that_could_give_the_kick": {"about": "By the kinematics of one elastic head-on collision, from the r²SCAN threshold. They hold only for one direct hit from behind the atom, as by an electron that has crossed a thin foil, and aren't thresholds for a plasma's ions.", "an_ion_eV": {"He": 5.44, "Ne": 19.3, "Ar": 36.4, "Kr": 74.5, "Xe": 116.0}, "an_electron_keV": 1.61}, "tests_of_the_method": {"The frozen removal energy in r²SCAN on a Γ-centred 3×3 mesh": {"eV": 3.46, "difference_eV": 0.0, "difference_%": 0.0}}, "structure": {"about": "In Å, with atoms counted from 0.", "cell": [[11.531, 0.0, 0.0], [-5.766, 9.986, 0.0], [0.0, 0.0, 24.7]], "symbols": ["Si", "Si", "Si", "Si", "Si", "Si", "Si", "Si", "Si", "Si", "Si", "Si", "Si", "Si", "Si", "Si", "Si", "Si", "H", "H", "H", "H", "H", "H", "H", "H", "H", "Si", "Si", "Si", "Si", "Si", "Si", "Si", "Si", "Si", "Si", "Si", "Si", "Si", "Si", "Si", "Si", "Si", "Si", "Si", "Si", "Si", "Si", "Si", "Si", "Si", "Si", "Si", "Si", "Si", "Si", "Si", "Si", "Si", "Si", "Si", "Si", "H", "H", "H", "H", "H", "H", "H", "H", "H", "Cl", "H"], "positions": [[1.922, 7.767, 3.496], [5.766, 1.11, 3.496], [3.844, 4.438, 3.496], [5.766, 7.767, 3.496], [9.609, 1.11, 3.496], [7.687, 4.438, 3.496], [-1.922, 7.767, 3.496], [1.922, 1.11, 3.496], [0.0, 4.438, 3.496], [0.0, 6.658, 4.28], [3.844, 0.0, 4.28], [1.922, 3.329, 4.28], [3.844, 6.658, 4.28], [7.687, 0.0, 4.28], [5.766, 3.329, 4.28], [-3.844, 6.658, 4.28], [0.0, 0.0, 4.28], [-1.922, 3.329, 4.28], [1.922, 7.767, 2.0], [5.766, 1.11, 2.0], [3.844, 4.438, 2.0], [5.766, 7.767, 2.0], [9.609, 1.11, 2.0], [7.687, 4.438, 2.0], [-1.922, 7.767, 2.0], [1.922, 1.11, 2.0], [0.0, 4.438, 2.0], [3.843, 6.654, 6.638], [7.682, 0.002, 6.637], [5.761, 3.331, 6.63], [-3.858, 6.667, 6.619], [-5.762, 9.988, 6.637], [-1.922, 3.316, 6.617], [0.014, 6.667, 6.618], [3.843, 0.002, 6.631], [1.925, 3.331, 6.629], [1.915, 5.546, 7.426], [-0.007, 8.873, 7.426], [3.843, 2.219, 7.425], [5.772, 5.546, 7.426], [3.843, 8.878, 7.415], [7.686, 2.228, 7.417], [-1.922, 5.549, 7.322], [-3.837, 8.873, 7.427], [0.001, 2.228, 7.416], [5.789, 5.551, 9.778], [3.843, 8.868, 9.766], [7.69, 2.245, 9.767], [-1.923, 5.546, 11.231], [-3.834, 8.855, 9.778], [-0.004, 2.246, 9.768], [1.896, 5.551, 9.779], [-0.012, 8.855, 9.778], [3.843, 2.221, 9.778], [3.843, 4.451, 10.519], [1.921, 7.769, 10.541], [5.773, 1.102, 10.522], [7.584, 4.381, 10.769], [5.765, 7.769, 10.54], [9.608, 1.113, 10.491], [0.102, 4.38, 10.769], [-1.923, 7.883, 10.766], [1.913, 1.103, 10.522], [5.783, 1.104, 12.014], [7.059, 4.08, 12.137], [5.762, 7.767, 12.033], [-1.922, 8.484, 12.135], [1.903, 1.104, 12.014], [3.843, 4.461, 12.012], [-1.923, 5.548, 8.818], [1.923, 7.767, 12.033], [0.626, 4.079, 12.137], [9.608, 1.14, 12.577], [-1.922, 5.546, 12.727]], "held_atoms": [0, 1, 2, 3, 4, 5, 6, 7, 8, 9, 10, 11, 12, 13, 14, 15, 16, 17, 18, 19, 20, 21, 22, 23, 24, 25, 26], "kicked_atoms": [73], "direction_of_the_kick": [0, 0, 1], "moves_of_over_0.2_Å_by_the_end_of_the_trial_at_3.593_eV": {"H 73": [0.0, 0.0, 2.27]}}, "run_times": ["r²SCAN relaxation in VASP (74 atoms): 296 s on 32 vCPUs (AMD EPYC).", "single point in VASP (r²SCAN), 6 runs (73 to 74 atoms): 60 to 373 s each on 32 vCPUs (AMD EPYC, Intel Xeon).", "single points of a free atom or molecule in VASP, in several spin states (r²SCAN) (1 atoms): 19 s on 16 vCPUs (Intel Xeon).", "a leg of a r²SCAN trajectory in VASP, 3 runs (74 atoms): 1,288 to 1,696 s each on 32 vCPUs (AMD EPYC, Intel Xeon).", "single points in VASP (r²SCAN, r²SCAN+rVV10, PBEsol, RPBE), 2 runs (73 to 74 atoms): 164 to 332 s each on 32 vCPUs (AMD EPYC).", "single points of a free atom or molecule in VASP, in several spin states (r²SCAN, r²SCAN+rVV10, PBEsol, RPBE) (1 atoms): 44 s on 16 vCPUs (Intel Xeon).", "r²SCAN single point in VASP, with Bader's charges by critic2 (74 atoms): 101 s on 32 vCPUs (AMD EPYC).", "single points in VASP (r²SCAN, HSE06), 2 runs (73 to 74 atoms): 1,001 to 1,044 s each on 32 vCPUs (AMD EPYC, Intel Xeon).", "single points of a free atom or molecule in VASP, in several spin states (r²SCAN, HSE06) (1 atoms): 64 s on 16 vCPUs (AMD EPYC)."]}